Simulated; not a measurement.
{"formula": "Hf4GaGe", "space_group": "I422", "property": "orbital make-up of the electronic states", "method": {"name": "r²SCAN, with Löwdin's projections of the states", "program": "our DFT code", "known_error": "In our tests on 61 crystals, our DFT code and VASP agreed within 0.05 eV on a centre and 1 point on a share nine times in ten, but another choice of orbitals often changes a share by 10 to 60% of itself, and typically moves a centre by 0.1 eV, or by 0.3 for an early metal's d and 0.7 for a metal's p."}, "notes": ["Our DFT code projects the states on free atoms' orbitals, made orthogonal by Löwdin's method, and our own script averages over energy, so counts and shares are approximate.", "A shell's centre is the mean energy of the middle 80% of its filled states, over all its element's atoms, and its marks are the means around their 10% and 90% points. Its count includes its share of the bonds, so a formally empty shell has one too.", "Energies are from the Fermi level, and states are counted down to −17 eV. A shell may have gaps between its marks, so its centre is a mean and needn't be a level. Weight in a distant band can pull a mark far out, and the centre too.", "Densities of states are of both spins, and are converged to about 5%, except beside narrow peaks and in dips. Those at the Fermi level are averaged over about 0.1 eV, so beside a steep edge they take in its tail.", "The rest of the states lies in shells that aren't named, such as most elements' outer s, or in no orbital, as between the atoms. Most metals' empty p shells aren't projected on, so their neighbours' counts and shares take in part of that weight.", "These states are calculated without spin–orbit coupling, which would split Hf 5d."], "values": {"filled_shells": {"Hf 5d": {"electrons_per_atom": 3.0, "centre_eV": -1.39, "lower_mark_eV": -4.7, "upper_mark_eV": -0.3}, "Ga 4s": {"electrons_per_atom": 1.1, "centre_eV": -6.6, "lower_mark_eV": -9.9, "upper_mark_eV": -2.4}, "Ga 4p": {"electrons_per_atom": 2.5, "centre_eV": -2.55, "lower_mark_eV": -7.1, "upper_mark_eV": -0.5}, "Ge 4s": {"electrons_per_atom": 1.2, "centre_eV": -8.98, "lower_mark_eV": -10.3, "upper_mark_eV": -4.1}, "Ge 4p": {"electrons_per_atom": 3.0, "centre_eV": -3.07, "lower_mark_eV": -6.3, "upper_mark_eV": -1.0}}, "states_at_the_fermi_level_per_eV_per_atom": 0.56, "mean_states_per_eV_per_atom_in_ranges_from_the_fermi_level": {"−1.5 to 0 eV": 1.12, "−0.3 to 0 eV": 0.75, "0 to 0.3 eV": 0.43, "0 to 1.5 eV": 0.4}, "shares_at_the_fermi_level_percent": {"Hf 5d": 81, "Ga 4p": 7, "Ge 4p": 4, "Ga 4s": 1, "the rest": 8}, "states_at_the_fermi_level_per_eV_per_atom_of_its_element": {"Hf 5d": 0.68, "Ga 4s": 0.018, "Ga 4p": 0.23, "Ge 4s": 0.007, "Ge 4p": 0.13}}, "structure": {"cell": {"a": 6.647, "c": 5.266}, "sites": [["Hf", "8j", 0.1544, 0.6544, 0.25], ["Ga", "2a", 0, 0, 0], ["Ge", "2b", 0, 0, 0.5]], "relaxed_in": "r²SCAN", "starting_structure": "a calculated one from the Open Quantum Materials Database"}, "ground_state": {"method": "r²SCAN", "program": "our DFT code", "energy_above_hull_meV_per_atom": 0, "magnetic_order": "none"}, "notes_on_the_results": {"notes": ["Within 1.5 eV of the Fermi level the density of states, per eV and atom and averaged over about 0.1 eV, is highest (1.66) at −0.75 eV. It stays above half of that from −1.28 to −0.23 eV. Within 1.5 eV of the Fermi level it is lowest (0.26) at +0.55 eV."]}, "run_times": {"this_property": ["Our DFT code, r²SCAN single point with density of states (6 atoms, 9×9×9 k-mesh, 16×16×16 k-mesh for the density of states): 45 s on 16 vCPUs (AMD EPYC)."]}}